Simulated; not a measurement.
{"title": "Selective deposition: Ru(tmm)(CO)₃ [tricarbonyl(trimethylenemethane)ruthenium] on a layer of the inhibitor aniline on aminated monoclinic HfO₂(001), with 3.8 bridging NH₂ and 3.8 bridging OH per nm²", "layer": {"each_molecule_binds_by": "aniline + NH₂* → C₆H₆N* + NH₃", "molecules_in_the_full_cell": 4, "molecules_per_nm2": 3.8, "note": "The layer is taken as given here, whether or not it would form and last at a process's temperature."}, "notation": "A star marks what is bound to the surface, and an inhibitor's group is written as its formula in square brackets.", "series": [{"series": "Selective deposition: Ru(tmm)(CO)₃ [tricarbonyl(trimethylenemethane)ruthenium] on a layer of aniline on each surface", "what_changes": "the surface"}, {"series": "Selective deposition: each precursor on a layer of aniline on aminated monoclinic HfO₂(001), with 3.8 bridging NH₂ and 3.8 bridging OH per nm²", "what_changes": "the precursor"}, {"series": "Selective deposition: Ru(tmm)(CO)₃ [tricarbonyl(trimethylenemethane)ruthenium] on a layer of each inhibitor on aminated monoclinic HfO₂(001), with 3.8 bridging NH₂ and 3.8 bridging OH per nm²", "what_changes": "the inhibitor"}], "method": {"slab": "The slab was cut from the bulk crystal, with 4 trilayers, of which the lowest is held. NH₃ was split on it, at places that were sought with the learned potential PET-MAD and ranked in r²SCAN+rVV10. Its back has the same ending, which is held too. Learned potentials proposed the layer's packing. For this record DFT relaxed all but the 40 held atoms of the slab's 168 (Hf₃₂C₂₄H₄₀N₈O₆₄), in a periodic cell of 10.18 by 10.37 Å at 90° (1.06 nm²) that is 32.5 Å high. Those atoms and that height are the full layer's.", "dft": "Plane-wave PAW DFT, with a cutoff of 540 eV (around which the plane waves fade out), the Γ point alone, Gaussian smearing of 0.01 eV and a dipole correction. Each gas is one molecule in a box, at the same cutoff. Structures were converged on r²SCAN+rVV10's own forces, to 0.05 eV/Å, or at worst 0.1, unless a doubt says otherwise, by our optimiser, in which a learned potential only chooses the next point. Each energy is then a single point with a search for lower electronic states, magnetic ones included. The values in HSE06-D3(BJ), optB88-vdW, rev-vdW-DF2 and ωB97M-V are such single points on r²SCAN+rVV10's structures, and not those methods' own minima or saddles.", "search": "The structures were proposed by the potential PET-MAD (PET-MAD-S 1.6, learned from r²SCAN without spin), with D3(BJ) added. For binding, the whole precursor was dropped on the layer from up to 30 starts, and the lowest were briefly annealed with the layer. A reaction's own start counts as bound too, unless the potential's way in to it has a hump that would hinder it. A lower start behind such a hump is noted, or listed as a reaction if it binds by over 1.8 eV. Each search's energies count from the lowest, in DFT, of a few forms of the layer alone, among them any lower one that it had itself made. These reactions were searched, unless a note says otherwise: the sort that is fastest on the clean face and up to two others, at the roomiest places that the layer leaves, and the likeliest of a few sorts of attack on the inhibitor. For each, the precursor was lowered into the layer from up to 30 starts, held with its bonds half made, and annealed. The lowest structures were climbed to saddles, or scanned along those bonds. Where the top was low, the precursor was also drawn back out by stages, to look for a higher point on its way in. DFT then converged the best path's top and its products, but didn't follow the path between them. A saddle has a negative curvature in DFT along the reacting bonds, and may have soft unstable motions besides. Where none was reached, the top is a structure that springs held, without the springs' energy, which can lie above or below the true saddle. Where the way in has a top too, the values are for the one whose free energy at 500 K is estimated to be higher, and each rate takes whichever is higher by its own method and temperature. A second learned potential also annealed some of the best structures, and its structure is used where DFT found that clearly lower. A lower pose or path, or another reaction altogether, may exist.", "states": "All of these are r²SCAN+rVV10's, unless a key names another method. An atom's number is its place in the cell, and a bonded neighbour is any atom within about 1.3 times the sum of the covalent radii, which at a saddle can be a mere contact. Energies count from the surface before the step, with any arriving gas far away. A slab's gap and edges are those of the whole thin slab at its k-points, surface states and underside included, so they aren't the material's own. The dipole is the whole cell's, and is positive where its positive end is on top. The room above a site is the mean distance to the inhibitors' nearest heavy atom from points 1.5, 3 and 4.5 Å above it, each counted up to 6 Å. Positions are those of the precursor and the atoms that hold it, with the vacuum along +z.", "rates": "Rates are by transition-state theory, from each named method's energies on r²SCAN+rVV10's structures, with a value for each temperature. The spread is the range of the methods' logarithms. rev-vdW-DF2 and optB88-vdW are close kin, so their agreement shows little. Gases are ideal, with their translation, rigid rotation, symmetry number and spin. Estimated vibrations come from a rule of ours, which turns a gas's rigid motions into soft vibrations and is fitted to calculated ones, so their prefactors are only typical ones. On 919 calculated states, most of them outside that fit, it misses the free energy's thermal part by 12% on average (about 13-fold in a rate at 280 °C), and by far more with bulky ligands, so it's shifted to match a like calculated state where there is one. For a bulky precursor that is bonded or reacting on an insulator's layer, that shift instead comes from fits of ours to how tightly its structure is held, made on about 4,000 calculated states. With each face left out in turn, they miss those states' thermal part by 5% on average (about threefold in a rate at 250 °C). They're less sure in the most crowded states, and at a top that is no saddle. Every site is taken to cover 0.2 nm², to match the calculated one, to ignore its neighbours and to trap each molecule that strikes it while it's empty. Desorption follows from that by detailed balance. “At once” marks a constant over kT/h, about 10¹³ s⁻¹, where this theory fails and no spread is given. A reaction's rate is how fast an unreacted site is converted for good, if that were its only reaction. A product can fall back until its by-product leaves, or until a further step uses it up, which is assumed to take a second. Only the time that a site spends unreacted is counted, so a rate can exceed that step's. The rate includes the wait for a molecule, so it can't exceed the collisions, and methods that all reach that limit may still differ on the barrier. Tunnelling, other conformers and a weakly bound molecule's free gliding are left out, so the spread isn't the whole error. These are single steps on an ideal face, and not rates of growth."}, "known_errors": ["This method's transition states missed our check against measurements: r²SCAN+rVV10 put 18 of 19, mostly of small molecules on silicon and metals, lower against the gas than experiments do, and was off by 0.38 eV on average (76% of their mean size, or 3.7 decades in a rate at 250 °C), and rev-vdW-DF2 by 0.30 eV (59%). A second check judged r²SCAN+rVV10's mean errors by pass marks that we fixed beforehand. Its measurements are mostly of small molecules, and its desorptions mostly of weakly bound ones, near 200 K. The 55 free-energy barriers to desorption from metals were 22% off, mostly too high, which passes, but is no better than guessing one value for all (rev-vdW-DF2 was 30% off, mostly too low, and misses). Without Au and Ag r²SCAN+rVV10's error is 32%, which would miss. The 31 on bare oxides and graphite were 18% off, which passes (rev-vdW-DF2 was 29% off, and misses). The 20 prefactors of desorption were 1.5 decades off, mostly too high, which only just passes, but is no better than guessing one value for all. The 16 free-energy barriers to a first reaction on metals were 26% off, mostly too low, which misses (rev-vdW-DF2 was 26% off, mostly too low, and misses). The 14 free-energy barriers to a layer's decomposition on metals were 51% off, mostly too high, which misses, and is no better than guessing one value for all (rev-vdW-DF2 was 50% off, and misses). The worst was four times too high, in a perfect layer that left its fragments no free site, and 3 more layers gave no value. The 10 chances that a precursor reacts at a collision were 4.2 decades off, too high in 8, which misses, and is no better than guessing one value for all (rev-vdW-DF2 was 4.0 decades off, too high in 8, and misses). About half of those references are our estimates from the dose that saturates a face, whereas the calculation is for its best site. The 12 chances that H₂ or CH₄ reacts at a collision with a metal were 1.6 decades off, too high in 12, which passes (rev-vdW-DF2 was 1.0 decades off, too high in 10, and passes). The 43 full layers' densities were 27% off, which misses. On metals the outcome was right for 42 of 43 molecules that react on heating, and 18 of 27 that leave whole, which misses. Another 5 of its slowest cases hadn't ended. No rate was checked for a precursor of Mo, Ru or Hf, on a native oxide, or for any precursor on a layer.", "The layer is one packing in a small periodic cell, on an ideal slab, and a missing molecule repeats in every cell. A real layer has a range of gaps, and boundaries and dirt, and can spread aside to make room. A co-reactant can also change it, as by hydrolysing a silane's remaining ligands. So these numbers don't say whether a real film grows. No barrier in a layer has been checked against a measurement.", "Forty cases on layers were searched again, from another seed and with twice the effort. In r²SCAN+rVV10, 76 bound states moved by 0.06 eV on average (5% of the binding), and three were lower by 0.2 to 0.9 eV. 126 reactions' tops moved by 0.15 eV (13% of their mean distance from the gas's level): 12 were lower by 0.2 to 1.3 eV, and 14 higher by 0.2 to 1.0. So the fastest rate at 250 °C moved over a hundredfold on 17 of 75 faces. Both searches share their potentials and their rules for sites, and can miss the same path.", "Outside the rates, energies are electronic ones, extrapolated to no smearing, with no zero-point, thermal or entropy terms and no spin–orbit coupling. They hold for this slab and coverage, and the slab's size wasn't varied for this case.", "These are calculated steps on ideal slabs, and no forecast of whether or where a film grows, even where the methods agree. A rule that we built on such steps called 22 of 50 published cases of selective deposition rightly (44%), where always saying “no selectivity” gets 25.", "The nitrided HfO₂ slab isn't in its lowest form. The values here count from the slab as it was prepared, unless they say otherwise. We didn't test whether a state has taken a lower form."], "on_the_full_layer": {"the_layer_alone": {"room_above_the_roomiest_site_Å": 2.3, "gap_eV": {"r²SCAN+rVV10": 2.76, "HSE06-D3(BJ)": 3.55}, "band_edges_from_the_vacuum_eV": {"r²SCAN+rVV10": {"highest_filled": -5.36, "lowest_empty": -2.59}, "HSE06-D3(BJ)": {"highest_filled": -5.75, "lowest_empty": -2.2}}, "dipole_e_Å": -0.5}, "binding": {"value": {"quantity": "adsorption energy of the whole precursor, which is negative where it binds", "eV": {"r²SCAN+rVV10": -0.6, "HSE06-D3(BJ)": -0.6, "optB88-vdW": -0.72, "rev-vdW-DF2": -0.44, "ωB97M-V": -0.74}, "agreement": "The slab's 5 methods with dispersion agree on the sign, and span 0.30 eV, or 50% of r²SCAN+rVV10's value."}, "held_by": "no bond or hydrogen bond, going by distances", "shortest_distances_Å": {"its H to an inhibitor's H": 2.11}, "height_of_its_Ru_above_the_undisturbed_layer's_highest_heavy_atom_Å": 1.9, "bader_charge_of_the_bound_molecule_e": -0.03}, "reactions": [{"sort": "loss of its CO to the gas", "equation": "Ru(tmm)(CO)₃ → Ru(tmm)(CO)₂* + CO"}], "not_searched": ["The layer leaves no site for addition of the face's N–H to its tmm ligand and its Ru.", "No attack on the inhibitor was searched, since none of the usual sorts suits it and this precursor.", "The clean face's reaction O–H* + Ru(tmm)(CO)₃ → O–Ru(CO)₃(tmm·H)* wasn't searched here."], "rates": {"celsius": [150, 250, 350], "gas_pressure_Pa": 10, "log10_collisions_with_a_site_per_second": [4.2, 4.2, 4.1], "the_whole_molecule": {"vibrations": "estimated", "entropy_of_adsorption_J_per_mol_K_at_250_C_and_1_bar": -184, "desorption": {"log10_prefactor_per_second_at_250_C": 17.6, "arrhenius_activation_energy_eV_at_250_C": {"r²SCAN+rVV10": 0.49, "optB88-vdW": 0.6, "HSE06-D3(BJ)": 0.49, "ωB97M-V": 0.63}, "log10_rate_constant_per_second": {"r²SCAN+rVV10": [11.7, 12.8, "at once"], "rev-vdW-DF2": ["at once", "at once", "at once"], "optB88-vdW": [10.4, 11.8, 12.7], "HSE06-D3(BJ)": [11.7, 12.8, "at once"], "ωB97M-V": [10.1, 11.5, 12.5]}}, "log10_share_of_sites_taken_if_it_did_not_react": {"r²SCAN+rVV10": [-7.5, -8.7, -9.4], "rev-vdW-DF2": [-9.4, -10.2, -10.7], "optB88-vdW": [-6.1, -7.6, -8.5], "HSE06-D3(BJ)": [-7.5, -8.7, -9.5], "ωB97M-V": [-5.8, -7.3, -8.3], "spread": [3.6, 2.9, 2.4]}}, "reactions": [{"equation": "Ru(tmm)(CO)₃ → Ru(tmm)(CO)₂* + CO"}]}}, "on_the_layer_with_one_molecule_missing": {"the_layer_alone": {"room_above_the_roomiest_site_Å": 4.0, "gap_eV": {"r²SCAN+rVV10": 2.85, "HSE06-D3(BJ)": 3.65}, "band_edges_from_the_vacuum_eV": {"r²SCAN+rVV10": {"highest_filled": -5.37, "lowest_empty": -2.52}, "HSE06-D3(BJ)": {"highest_filled": -5.77, "lowest_empty": -2.12}}, "dipole_e_Å": -0.46}, "binding": {"value": {"quantity": "adsorption energy of the whole precursor, which is negative where it binds", "eV": {"r²SCAN+rVV10": -1.08, "HSE06-D3(BJ)": -1.1, "optB88-vdW": -1.21, "rev-vdW-DF2": -0.83, "ωB97M-V": -1.22}, "agreement": "The slab's 5 methods with dispersion agree on the sign, and span 0.39 eV, or 36% of r²SCAN+rVV10's value."}, "held_by": "no bond or hydrogen bond, going by distances", "shortest_distances_Å": {"its O to the face's Hf": 2.74}, "height_of_its_Ru_above_the_undisturbed_layer's_highest_heavy_atom_Å": -0.5, "bader_charge_of_the_bound_molecule_e": -0.03}, "reactions": [{"sort": "loss of its CO to the gas", "equation": "Ru(tmm)(CO)₃ → Ru(tmm)(CO)₂* + CO"}, {"sort": "addition of the face's N–H to its tmm ligand and its Ru", "equation": "N–H* + Ru(tmm)(CO)₃ → N–Ru(CO)₃(tmm·H)*"}], "not_searched": ["No attack on the inhibitor was searched, since none of the usual sorts suits it and this precursor.", "The clean face's reaction O–H* + Ru(tmm)(CO)₃ → O–Ru(CO)₃(tmm·H)* wasn't searched here."], "rates": {"celsius": [150, 250, 350], "gas_pressure_Pa": 10, "log10_collisions_with_a_site_per_second": [4.2, 4.2, 4.1], "the_whole_molecule": {"vibrations": "estimated", "entropy_of_adsorption_J_per_mol_K_at_250_C_and_1_bar": -184, "desorption": {"log10_prefactor_per_second_at_250_C": 17.6, "arrhenius_activation_energy_eV_at_250_C": {"r²SCAN+rVV10": 0.97, "rev-vdW-DF2": 0.72, "optB88-vdW": 1.1, "HSE06-D3(BJ)": 0.98, "ωB97M-V": 1.11}, "log10_rate_constant_per_second": {"r²SCAN+rVV10": [6.0, 8.2, 9.7], "rev-vdW-DF2": [9.0, 10.7, 11.7], "optB88-vdW": [4.4, 7.0, 8.6], "HSE06-D3(BJ)": [5.8, 8.1, 9.6], "ωB97M-V": [4.3, 6.9, 8.6], "spread": [4.7, 3.8, 3.1]}}, "log10_share_of_sites_taken_if_it_did_not_react": {"r²SCAN+rVV10": [-1.8, -4.1, -5.6], "rev-vdW-DF2": [-4.8, -6.5, -7.6], "optB88-vdW": [-0.4, -2.8, -4.5], "HSE06-D3(BJ)": [-1.6, -3.9, -5.4], "ωB97M-V": [-0.3, -2.7, -4.4], "spread": [4.5, 3.8, 3.2]}}, "reactions": [{"equation": "Ru(tmm)(CO)₃ → Ru(tmm)(CO)₂* + CO"}, {"equation": "N–H* + Ru(tmm)(CO)₃ → N–Ru(CO)₃(tmm·H)*"}]}}, "run_times": ["annealing of the layer with the learned potential PET-MAD and D3(BJ), 2 runs (158 to 168 atoms): 445 to 882 s each on 16 vCPUs (AMD EPYC, Intel Xeon).", "search for the precursor's poses on the layer with the learned potential PET-MAD and D3(BJ), 2 runs (175 to 185 atoms): 1,276 to 1,387 s each on 16 vCPUs (AMD EPYC).", "search for the precursor's reaction in the layer with the learned potential PET-MAD and D3(BJ), 3 runs (175 to 185 atoms): 2,203 to 2,977 s each on 16 vCPUs (Intel Xeon).", "r²SCAN+rVV10 relaxation of a molecule in the DFT code, with the learned potential PET-MAD choosing the steps, 2 runs (2 to 17 atoms): 14 to 42 s each on 8 vCPUs (AMD EPYC).", "r²SCAN+rVV10 single point of a molecule in the DFT code, with a search for lower electronic states, 2 runs (2 to 17 atoms): 18 to 45 s each on 8 vCPUs (AMD EPYC).", "r²SCAN+rVV10 relaxation, with the learned potential PET-MAD choosing the steps, 16 runs (158 to 185 atoms): 42 to 208 s each on 16 vCPUs (AMD EPYC, Intel Xeon).", "anneals by molecular dynamics, and relaxations with a learned potential, and not DFT, 5 runs (175 to 185 atoms): 45 to 135 s each on one shared H100.", "r²SCAN+rVV10 single point, with a search for lower electronic states, 10 runs (158 to 185 atoms): 203 to 411 s each on 16 vCPUs (AMD EPYC, Intel Xeon).", "r²SCAN+rVV10 held relaxation, with the learned potential PET-MAD choosing the steps (185 atoms): 291 s on 16 vCPUs (Intel Xeon).", "rev-vdW-DF2 single point, with a search for lower electronic states, 2 runs (158 to 168 atoms): 88 to 92 s each on 16 vCPUs (AMD EPYC, Intel Xeon).", "optB88-vdW single point, with a search for lower electronic states, 2 runs (158 to 168 atoms): 91 to 92 s each on 16 vCPUs (AMD EPYC).", "HSE06-D3(BJ) single point, with a search for lower electronic states, 2 runs (158 to 168 atoms): 438 to 896 s each on 16 vCPUs (AMD EPYC, Intel Xeon).", "ωB97M-V single point, with a search for lower electronic states, 2 runs (158 to 168 atoms): 1,799 to 1,941 s each on 16 vCPUs (AMD EPYC, Intel Xeon).", "rev-vdW-DF2 single point of a molecule in the DFT code, with a search for lower electronic states, 2 runs (2 to 17 atoms): 12 to 36 s each on 8 vCPUs (AMD EPYC).", "optB88-vdW single point of a molecule in the DFT code, with a search for lower electronic states, 2 runs (2 to 17 atoms): 10 to 38 s each on 8 vCPUs (AMD EPYC).", "HSE06-D3(BJ) single point of a molecule in the DFT code, with a search for lower electronic states (17 atoms): 16 s on one H200.", "ωB97M-V single point of a molecule in the DFT code, with a search for lower electronic states (17 atoms): 24 s on one H200.", "rev-vdW-DF2 single points on 2 structures in the DFT code, with a search for lower electronic states (185 atoms): 202 s on 16 vCPUs (Intel Xeon).", "optB88-vdW single points on 2 structures in the DFT code, with a search for lower electronic states (185 atoms): 292 s on 16 vCPUs (Intel Xeon).", "HSE06-D3(BJ) single points on 2 structures in the DFT code, with a search for lower electronic states (185 atoms): 3,129 s on 16 vCPUs (Intel Xeon).", "ωB97M-V single points on 2 structures in the DFT code, with a search for lower electronic states (185 atoms): 6,997 s on 16 vCPUs (Intel Xeon).", "r²SCAN+rVV10 search for a saddle in the DFT code, with the learned potential PET-MAD choosing the steps, 3 runs (175 atoms): 214 to 581 s each on 16 vCPUs (AMD EPYC, Intel Xeon).", "HSE06-D3(BJ) single point of a molecule in the DFT code, with a search for lower electronic states (2 atoms): 11 s on 8 vCPUs (AMD EPYC).", "ωB97M-V single point of a molecule in the DFT code, with a search for lower electronic states (2 atoms): 28 s on 8 vCPUs (AMD EPYC).", "rev-vdW-DF2 single points on 6 structures in the DFT code, with a search for lower electronic states (175 atoms): 338 s on 16 vCPUs (AMD EPYC).", "optB88-vdW single points on 6 structures in the DFT code, with a search for lower electronic states (175 atoms): 722 s on 16 vCPUs (Intel Xeon).", "HSE06-D3(BJ) single points on 6 structures in the DFT code, with a search for lower electronic states (175 atoms): 4,855 s on 16 vCPUs (Intel Xeon).", "ωB97M-V single points on 6 structures in the DFT code, with a search for lower electronic states (175 atoms): 10,359 s on 16 vCPUs (AMD EPYC)."]}